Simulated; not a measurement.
{"formula": "Ti3Ir", "space_group": "Fm-3m", "property": "optical response and colour of a metal", "method": {"name": "r²SCAN", "program": "dft", "known_error": "In our tests on 21 metals, its reflectance near 633 nm missed the measured one by 4 percentage points in the median, but by 19 to 28 in copper, TiN and AuAl₂, and in an earlier test by 38 in VN."}, "notes": ["The spectrum is that of independent particles, without local fields or spin–orbit coupling. The free electrons' damping isn't calculated, but taken as 0.1 eV. The transitions between bands are smeared by 0.1 eV, and their lifetimes, which would smooth peaks and dips, are left out.", "A reflectance is a flat surface's at normal incidence, and the colour is that of its mirror reflection in daylight. They and ε are means over polarisations. The film is free-standing and has that mean ε, and the sunlight is AM1.5G. The sphere is far smaller than the wavelength, and a value for a range is a mean over photon energy.", "These are the figures of the magnetic order that is given, and can change much with that order. The plasma energy and colour can be far off if the moments are false. Its magnetic order, with its orbitals, has less symmetry than the structure, and so adds to any difference between polarisations. Domains, or warmth, would average that part out.", "The lowest plasmon is taken as the first energy at which ε₁ rises through zero with an ε₂ under 2, or under 5 if that zero is sharp. The strongest peak of energy loss can lie far higher. Over 8 eV ε₁ often grazes zero, so the plasmon can be many eV wide, and another zero could have counted. Its energy hasn't been tested against measurement.", "The remaining notes are on the crystal's structure and ground state.", "r²SCAN can give a metal moments that are too large, or that the real one lacks, and can choose the wrong order."], "caution": "The crystal's structure or ground state is in some doubt; see the notes after the results.", "structure": {"cell": {"a": 6.3}, "sites": [["Ti", "4a", 0, 0, 0], ["Ti", "8c", 0.25, 0.25, 0.25], ["Ir", "4b", 0.5, 0.5, 0.5]], "relaxed_in": "r²SCAN", "starting_structure": "a calculated one from the Open Quantum Materials Database"}, "values": {"unscreened_plasma_energy_of_free_electrons_eV": 2.8, "lowest_plasmon_eV": 13.43, "interband_onset_eV": null, "reflectance_percent": {"450 nm": 50, "550 nm": 56, "633 nm": 57, "650 nm": 56}, "permittivity_at_633_nm": {"ε1": 2.6, "ε2": 27}, "interband_ε2": {"0.5 eV": 52, "0.75 eV": 49, "1 eV": 38, "1.25 eV": 42, "1.5 eV": 32, "2 eV": 26, "3 eV": 15, "5 eV": 13}, "colour_CIELAB": {"L*": 80, "a*": -2, "b*": 5, "C*": 6}, "sunlight_absorbed_by_an_opaque_piece_percent": 42, "daylight_through_a_10_nm_film_percent": 18, "width_of_hyperbolic_range_eV": null, "absorption_of_a_small_sphere_in_water_um2_per_um3": {"400 to 700 nm": 13, "700 to 1350 nm": 4.0}, "mean_interband_ε2_from_800_to_2500_nm": 43}, "ground_state": {"method": "r²SCAN", "program": "dft", "energy_above_hull_meV_per_atom": 0, "magnetic_order": "antiferromagnetic"}, "notes_on_the_results": {"notes": ["The free electrons' plasma energy is 2.80 eV (2.8 at 45° from b, 2.8 at 35° from a and 2.7 at 55° from c). The mean ε₁ first rises through zero at 0.50 eV, but with an ε₂ of 58 that is too damped to count as a plasmon. The lowest zero that is sharp, or has little loss, is the plasmon at 13.43 eV.", "The mean ε₂ of the transitions between bands is already over 1 at 0.3 eV, the lowest energy that is looked at, so no onset is given. A clear window, in which it stays under 1 just above the plasmon, is looked for only where the plasmon lies under 5 eV.", "The absorption of a small sphere of it in water has no strong, clear peak between 0.5 and 5 eV, but rises to 40 μm² per μm³ by 5 eV. The sphere's plasmon needs ε₁ near −3.5 and a small ε₂.", "From 2.29 eV to 2.41 eV, ε₁ is negative for one polarisation and positive for another, and that is the widest of several such stretches. But to count as hyperbolic it has to be larger in size than ε₂ in both, and no such range is 0.05 eV wide. Within that stretch it comes nearest at 2.35 eV, where ε is −0.91 + 23i at 35° from a and 0.99 + 24i at 55° from a.", "The order of its spins splits polarisations that the structure makes alike, so its contrast between polarisations and any hyperbolic range may owe something to that order, and aren't given as values.", "The remaining notes are on the crystal's structure and ground state.", "In its magnetic order, a distortion strains the crystal by up to 0.6%, which is averaged out in the structure that is given."]}, "run_times": {"this_property": ["r²SCAN single point with independent-particle optics (8 atoms, 1,728 k-points, 133 bands, k·p interpolation between the k-points, spin-polarised): 71 s on 16 vCPUs (AMD EPYC)."]}}